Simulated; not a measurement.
{"formula": "C5H5NCl2", "space_group": "P2_1/m", "property": "effective masses", "method": {"name": "r²SCAN+rVV10 without spin–orbit coupling or phonons, as the bare bands' conductivity masses, averaged over each edge's carriers at 300 K", "program": "The DFT code and BoltzTraP2 26.3.1"}, "notes": ["A carrier's mass is the harmonic mean over directions.", "The distance to the next band is the least at one k-point, among the states within 0.1 eV of the edge.", "Values are capped at 50 mₑ. A heavier mass is only rough, and the interpolation's noise can make it far too light.", "Coordinates of k are in the reciprocal axes of the conventional cell.", "The remaining notes are on the crystal's structure and ground state.", "In a crystal of molecules, the gap in r²SCAN+rVV10 was typically 35 to 45% narrower than by G₀W₀ in our tests."], "values": {"electron_mass_mₑ": 5.5, "electron_masses_by_direction_mₑ": {"along b": 2.5, "at 2° from a": 8.4, "at 2° from the normal to the ab plane": 42}, "electron_density_of_states_mass_mₑ": 5.5, "effective_density_of_conduction_states_at_300_K_per_cm3": 3.2e+20, "conduction_bottom_at": "zone-boundary point k = (0.5, 0, −0.5)", "distance_to_the_next_conduction_band_eV": 0.08, "hole_mass_mₑ": 4.7, "hole_masses_by_direction_mₑ": {"along b": 1.8, "at 5° from a": 17, "at 5° from the normal to the ab plane": "over 50"}, "hole_density_of_states_mass_mₑ": 8.1, "effective_density_of_valence_states_at_300_K_per_cm3": 5.8e+20, "valence_top_at": "zone-boundary point k = (0.5, 0, 0)", "distance_to_the_next_valence_band_eV": 0.0}, "structure": {"cell": {"a": 4.457, "b": 7.875, "c": 8.745, "beta": 100.91}, "sites": [["C", "2e", 0.1865, 0.25, 0.1268], ["C", "4f", 0.0599, 0.6007, 0.6959], ["C", "4f", 0.1085, 0.0964, 0.1873], ["H", "2e", 0.7319, 0.25, 0.4486], ["H", "4f", 0.1392, 0.0132, 0.6457], ["H", "4f", 0.1783, 0.5244, 0.147], ["N", "2e", 0.857, 0.25, 0.3566], ["Cl", "2e", 0.3712, 0.25, 0.9707], ["Cl", "2e", 0.5256, 0.25, 0.6239]], "relaxed_in": "r²SCAN+rVV10", "starting_structure": "a measured one from the Crystallography Open Database"}, "ground_state": {"method": "r²SCAN+rVV10", "program": "dft", "energy_above_hull_meV_per_atom": 236, "magnetic_order": "none"}, "notes_on_the_results": {"notes": ["The valence band comes within 0.02 eV of its top at the zone-boundary point k = (0.5, 0, −0.5) too.", "Holes, whose edge lies at the zone-boundary point k = (0.5, 0, 0): 1.76 mₑ along b, 17.2 at 5° from a and 95 at 5° from the normal to the ab plane, with a harmonic mean of 4.72. Their band comes within 0.02 eV of that edge at the zone-boundary point k = (0.5, 0, −0.5), where the gap counts as direct. Their density-of-states mass, with all bands and valleys, is 8.13 mₑ. At the edge's own wavevector, the next band lies 0.20 eV lower. Among the states within 0.1 eV of the edge, that vertical distance falls to zero."], "on_the_method": {"known_error": "We have no test on crystals of molecules or on bands as narrow as its electrons' and holes', whose masses depend strongly on the functional, and whose real carriers often hop as small polarons."}}, "run_times": {"this_property": ["r²SCAN+rVV10 single point with band energies, 5 runs (26 atoms, 45 k-points): from 9 s (bands at 63 k-points) to 15 s (bands at 320 k-points) on 16 vCPUs (AMD EPYC), summing to 61 s.", "BoltzTraP2, band interpolation and Boltzmann transport (26 atoms, 9 bands, 562 irreducible k-points): 8 s on 4 vCPUs (AMD EPYC).", "Together these used 17 vCPU-minutes."]}}